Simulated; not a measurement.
{"formula": "BaMg2MnSe4", "space_group": "Cmcm", "property": "band gap and magnetic moments under pressure", "method": {"name": "r²SCAN+rVV10, from cells of slightly less and more volume with the shape and atoms relaxed, at 0 K", "program": "dft", "known_error": "In our tests of r²SCAN on nine mostly stiff crystals without moments, the gap's dE/d ln V was on average 1.0 eV from the measured one and its dE/dP 7 meV per GPa, though a soft crystal's error per GPa can be many times that, and those tests say nothing of a magnet's slopes."}, "notes": ["The remaining notes are on the crystal's structure and ground state.", "Without a U, the gap in r²SCAN+rVV10 of a compound with moments on an open d shell can be several times too narrow.", "r²SCAN+rVV10 can choose the wrong magnetic order, or give one to a crystal that really has none."], "structure": {"cell": {"a": 4.092, "b": 13.781, "c": 13.846}, "sites": [["Ba", "4c", 0, 0.1216, 0.25], ["Mg", "8f", 0, 0.3746, 0.0499], ["Mn", "4c", 0, 0.8447, 0.25], ["Se", "4a", 0, 0, 0], ["Se", "4c", 0, 0.4431, 0.25], ["Se", "8f", 0, 0.2594, 0.607]], "relaxed_in": "r²SCAN+rVV10", "starting_structure": "a calculated one from the Alexandria database"}, "values": {"gap_slope_with_pressure_meV_per_GPa": -42.1, "gap_slope_with_log_volume_eV": 2.19, "least_direct_gap_slope_with_log_volume_eV": 2.87, "log_moment_slope_with_log_volume": 0.11, "hydrostatic_bulk_modulus_GPa": 52.0}, "ground_state": {"method": "r²SCAN+rVV10", "program": "dft", "energy_above_hull_meV_per_atom": 83, "band_gap_eV": 1.91, "magnetic_order": "antiferromagnetic"}, "notes_on_the_results": {"notes": ["With 2% less and more volume (steps of 0.02 in ln V), and the shape and atoms relaxed, in the same magnetic order, the pressure changes by +1.08 and −1.00 GPa, which is a bulk modulus of 52.0 GPa. Each 1% of volume changes a by 0.25%, b by 0.30% and c by 0.45%.", "The r²SCAN+rVV10 gap changes by −45 meV when squeezed and by +42 meV when stretched, so dE/d ln V is 2.19 eV and dE/dP is −42.1 meV per GPa.", "The least direct gap changes by −59 meV when squeezed and by +56 meV when stretched, so its dE/d ln V is 2.87 eV and its dE/dP is −55.3 meV per GPa.", "The integral of the spin density's size, which is 0.60 μB per atom, changes by −0.22% when squeezed and by +0.21% when stretched, so d ln m/d ln V is 0.11."]}, "run_times": {"this_property": ["r²SCAN+rVV10 relaxation in a fixed cell, 7 runs (32 atoms, 48 k-points, spin-polarised): from 21 s (1 step) to 4.1 min (4 steps) on 16 vCPUs, summing to 14 min.", "r²SCAN+rVV10 single point with band energies, 3 runs (32 atoms, 48 k-points, bands at 17 k-points, spin-polarised): 45 to 71 s each on 16 vCPUs (Intel Xeon), summing to 2.9 min.", "Together these used 4.5 vCPU-hours."]}}